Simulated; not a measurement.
{"formula": "Li2CO3", "space_group": "C2/c", "property": "relaxed structure and ground state", "method": {"name": "BEEF-vdW", "program": "VASP 6.6.1", "in_general": "The crystal is relaxed with density functional theory in VASP, a plane-wave PAW code, using BEEF-vdW, a nonlocal van der Waals functional that was trained on molecules, solids and surfaces, with spin. DFT starts from a learned potential's guess (PET-MAD or PET-OMat) where that lies near the starting structure, and from the starting structure too where the guess goes far. A few collinear magnetic orders are tried wherever a moment survives, and the relaxation keeps the starting symmetry unless such an order lowers it. All this is at 0 K, for perfectly ordered crystals, without zero-point energy, spin–orbit coupling or a Hubbard U. VASP gives the energies, forces and stresses, and our own optimiser moves the atoms and the cell, with the stress corrected for the finite cutoff."}, "structure": {"cell": {"a": 8.366, "b": 5.017, "c": 6.388, "beta": 113.91}, "sites": [["Li", "8f", 0.2, 0.0493, 0.3429], ["C", "4e", 0, 0.5647, 0.25], ["O", "4e", 0, 0.82, 0.25], ["O", "8f", 0.1472, 0.4348, 0.3147]], "relaxed_in": "BEEF-vdW", "starting_structure": "a measured one from the Crystallography Open Database", "before_relaxation": {"space_group": "C2/c", "cell": {"a": 8.353, "b": 4.974, "c": 6.189, "beta": 114.68}, "sites": [["Li", "8f", 0.1955, 0.0557, 0.3312], ["C", "4e", 0, 0.5676, 0.25], ["O", "4e", 0, 0.8231, 0.25], ["O", "8f", 0.1468, 0.4366, 0.3136]]}}, "values": {"volume_Å3_per_atom": 10.21, "density_g_per_cm3": 2.0, "formation_energy_eV_per_atom": -1.95, "band_gap_eV": 5.29, "least_direct_gap_eV": 5.44, "magnetic_order": "none"}, "measured": ["Measured at an unlisted temperature: a = 8.353 Å, b = 4.974 Å, c = 6.189 Å and β = 114.68° (Idemoto et al., Journal of Physics and Chemistry of Solids, 1998; COD 9009642). The relaxed volume is 4.9% larger. In the measured cell, the relaxed fractional coordinates put every atom within 0.08 Å of its measured place."], "notes_on_the_results": {"notes": ["Relaxed Li₂CO₃: space group C2/c, 12 atoms in the primitive cell, 10.21 Å³ per atom, 2.00 g/cm³", "Neighbours: Li has 4 O at 1.92 to 2.04 Å [LiO₄ tetrahedron, angles 95 to 116°]. C has 3 O (1 at 1.28 and 2 at 1.30 Å). O1 has 1 C at 1.28 Å and 2 Li at 1.92 Å. O2 has 1 C at 1.30 Å and 3 Li (1 at 1.98, 1 at 2.01 and 1 at 2.04 Å). The shortest Li–Li distance is 2.72 Å.", "Formation energy: −1.950 eV per atom, from bcc Li (space group Im-3m), graphite (space group P6_3/mmc) and O₂ molecules.", "Magnetism: no moments survive from a start with parallel spins.", "Band gap (BEEF-vdW): 5.29 eV, indirect, from a point near k = (0, 0.71, 0) to a point near k = (0.31, 0, −0.12). The least direct gap is 5.44 eV, at a point near k = (0.42, 0, −0.2). Here k is in the reciprocal axes of the conventional cell."]}, "run_times": {"this_calculation": ["VASP, BEEF-vdW single point, 2 runs (12 atoms): 42 s (45 k-points, spin-polarised, light settings) and 75 s (180 k-points) on 16 vCPUs.", "The learned potential PET-OMat, finite-difference Hessian to precondition DFT's relaxation (12 atoms): 13 s on 4 vCPUs (Intel Xeon).", "VASP, BEEF-vdW relaxation (12 atoms, 45 k-points, 4 steps): 99 s on 16 vCPUs (AMD EPYC).", "VASP, BEEF-vdW single point with band energies (12 atoms, 75 k-points, bands at 168 k-points): 91 s on 16 vCPUs (Intel Xeon).", "Together these used 83 vCPU-minutes."]}}